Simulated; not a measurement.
{"formula": "Cu2O(SeO3)", "space_group": "P2_1/c", "property": "lattice thermal conductivity", "of": {"temperature_K": 300}, "method": {"name": "the phonons' Boltzmann equation with three-phonon, four-phonon and isotope scattering but none by spins, and wave-like tunnelling between branches, on forces from r²SCAN", "program": "The DFT code, phono3py 4.13 and FourPhonon 1.3, with our own scripts for the force constants", "known_error": "In our test of r²SCAN near 300 K on 44 crystals that are bonded in three dimensions, it lay typically 13% above single crystals' measured values and 50% above polycrystals', and one in ten was off by a factor of 2. None of those was a metal or a magnet, or held hydrogen."}, "notes": ["The crystal is taken as perfectly ordered, and any mixing of its elements on one kind of site, as in a solid solution, would usually lower the conductivity, and greatly if their masses differ widely.", "The conductivity is a mean over directions, for the perfect lattice as it is at 0 K, whether or not that survives to this temperature.", "The force constants were fitted to the forces in 70 randomly displaced supercells, with Born charges found by perturbation theory with PBEsol+U, on the crystal as relaxed in that, with a U of 7 eV on Cu.", "The forces are those of the antiferromagnetic state that was calculated, at 0 K. Heat that the spins carry is left out, and so is their scattering of phonons. That scattering would lower the lattice's part, above all where the spins are disordered. In our test at 300 K, MnF₂, MnO and MnTe, and NiO and Fe₂O₃ with a U, came out at 0.7 to 1.4 times their measured conductivities, but Cr₂O₃ at 3.4 times.", "The strongest bonds set the cubic forces' share, which says little of a loosely held atom.", "The carriers' medians are weighted by the heat that each mode carries, and that of the free path needn't be the product of the other two. These medians follow whichever modes still carry the heat, so more scattering can raise them.", "Branches are counted from the lowest at each wavevector.", "The phonons' mesh has 245 wavevectors, and a listed mode's share of the heat is that of all its equivalent wavevectors together. The modes nearest Γ also stand for the longer waves that the mesh misses, so their shares, and those of the lowest frequencies, depend on the mesh.", "Tunnelling between branches is in the conductivity, and is left out of the shares of the heat and of the medians.", "An element's sites are numbered in the order in which the structure lists them.", "The heat capacity and the diffusivity too are the vibrations' alone.", "Wavevectors q are in the reciprocal axes of the conventional cell.", "The remaining notes are on the crystal's structure and ground state.", "r²SCAN can choose the wrong magnetic order, or give one to a crystal that really has none."], "caution": "The crystal's structure or ground state is in some doubt; see the notes after the results.", "values": {"conductivity_W_per_m_K": 3.7, "conductivity_by_axis_W_per_m_K": {"a": 3.8, "b": 4.5, "c": 3.2}, "principal_conductivities_W_per_m_K": [2.9, 3.8, 4.5], "isotopically_pure_conductivity_W_per_m_K": 3.8, "conductivity_in_100_nm_grains_W_per_m_K": 2.5, "conductivity_by_axis_within_one_100_nm_grain_W_per_m_K": {"a": 2.7, "b": 3.1, "c": 2.2}, "frequency_below_which_heat_is_carried_in_100_nm_grains_cm-1": {"50%": 56, "90%": 213}, "percent_of_heat_by_the_lowest_three_branches_in_100_nm_grains": 59, "lattice_thermal_diffusivity_mm2_per_s": 1.5, "isochoric_heat_capacity_MJ_per_m3_K": 2.54, "heat_carriers": {"median_free_path_nm": 41, "median_speed_km_per_s": 2.2, "median_lifetime_ps": 16, "percent_of_heat_capacity_that_carries_half_the_heat": 0.61}, "frequency_below_which_heat_is_carried_cm-1": {"50%": 43, "90%": 157}, "percent_of_heat_by_frequency_cm-1": {"0 to 25": 19, "25 to 50": 41, "50 to 75": 17, "75 to 100": 6, "100 to 125": 3, "125 to 150": 3, "150 to 175": 2, "175 to 200": 2, "200 to 225": 1, "225 to 250": 1, "over 250": 5}, "percent_of_heat_by_branch": {"1": 24, "2": 27, "3": 20, "4": 5, "5": 4, "6": 2, "7 to 84": 17}, "modes_that_carry_the_most_heat": [{"branch": 3, "at": "q = (0, 1/7, 0)", "equivalent_wavevectors": 2, "frequency_cm-1": 36, "speed_km_per_s": 4.2, "lifetime_ps": 31, "percent_of_heat": 3.0}, {"branch": 2, "at": "q = (0, 0, 1/5)", "equivalent_wavevectors": 2, "frequency_cm-1": 22, "speed_km_per_s": 2.7, "lifetime_ps": 79, "percent_of_heat": 2.9}, {"branch": 2, "at": "q = (0, 1/7, 0)", "equivalent_wavevectors": 2, "frequency_cm-1": 22, "speed_km_per_s": 2.7, "lifetime_ps": 67, "percent_of_heat": 2.8}, {"branch": 3, "at": "q = (1/7, 0, 0)", "equivalent_wavevectors": 2, "frequency_cm-1": 39, "speed_km_per_s": 4.5, "lifetime_ps": 25, "percent_of_heat": 2.6}, {"branch": 2, "at": "q = (1/7, 0, −1/5)", "equivalent_wavevectors": 2, "frequency_cm-1": 19, "speed_km_per_s": 2.6, "lifetime_ps": 81, "percent_of_heat": 2.6}, {"branch": 1, "at": "q = (0, 1/7, 0)", "equivalent_wavevectors": 2, "frequency_cm-1": 20, "speed_km_per_s": 2.5, "lifetime_ps": 68, "percent_of_heat": 2.4}, {"branch": 3, "at": "q = (0, 0, 1/5)", "equivalent_wavevectors": 2, "frequency_cm-1": 31, "speed_km_per_s": 3.7, "lifetime_ps": 33, "percent_of_heat": 2.3}, {"branch": 3, "at": "q = (0, 1/7, 1/5)", "equivalent_wavevectors": 4, "frequency_cm-1": 47, "speed_km_per_s": 3.8, "lifetime_ps": 17, "percent_of_heat": 2.2}], "heat_capacity_weighted_anharmonic_linewidth_percent_of_frequency": 1.8, "cubic_forces_at_classical_thermal_displacements_percent_of_harmonic": 17, "four_phonon_percent_of_heat_carrying_phonons_scattering": 8, "tunnelling_percent_of_conductivity": 8}, "structure": {"cell": {"a": 6.98, "b": 5.97, "c": 10.757, "beta": 128.04}, "sites": [["Cu", "2a", 0, 0, 0], ["Cu", "2b", 0.5, 0, 0], ["Cu", "4e", 0.0063, 0.2039, 0.2582], ["Se", "4e", 0.3334, 0.5769, 0.0972], ["O", "4e", 0.0884, 0.5626, 0.8974], ["O", "4e", 0.1526, 0.0331, 0.8996], ["O", "4e", 0.2357, 0.7162, 0.6551], ["O", "4e", 0.4534, 0.2142, 0.4022]], "relaxed_in": "r²SCAN", "starting_structure": "a calculated one from the Materials Project"}, "ground_state": {"method": "r²SCAN", "program": "dft", "energy_above_hull_meV_per_atom": 0, "magnetic_order": "antiferromagnetic"}, "notes_on_the_results": {"notes": ["The direction of the lowest principal value lies 3° from the normal to a and b.", "The conductivity would be 9% higher without four-phonon scattering, and unchanged in the relaxation-time approximation.", "Our own correction for the longest sound waves, which phono3py's mesh samples poorly, gives 16% of the conductivity.", "The grains' walls are taken to scatter every phonon. The conductivity in grains includes 0.31 W/(m K) of tunnelling, which was calculated again with the walls' scattering added to the modes' widths. The values by axis within one grain include tunnelling.", "Tunnelling isn't calculated again for the mean values without four-phonon scattering and with one isotope of each element, but is held at 0.31 W/(m K).", "By the fitted force constants, the lowest optical mode at Γ is 63 cm⁻¹, moving the atoms mostly along a, with 40% of its kinetic energy on Se, 33% on Cu (17% on Cu1 and 16% on Cu2) and 27% on O; and the lowest mode of the waves that double the cell, at q = (0, 0, 1/2), is 37 cm⁻¹, moving the atoms mostly along a, with 43% of its kinetic energy on Cu (17% on Cu3 and 13% on Cu1), 32% on Se and 25% on O. Under 40 cm⁻¹ the fit can be off by tens of cm⁻¹, and can hide a weak instability. A mode can be low because its atoms are heavy, so these shares needn't show which atom is held most loosely.", "A separate calculation of its harmonic spectrum, by frozen waves, found no imaginary mode at its own wavevectors.", "The remaining notes are on the crystal's structure and ground state.", "Without a U, the gap in r²SCAN of a compound with moments on an open d shell can be several times too narrow."]}, "run_times": {"this_property": ["Drawing of randomly displaced supercells: 3 s on 4 vCPUs (Intel Xeon).", "r²SCAN single point, 74 runs (spin-polarised): from 28 s (84 atoms, 6 k-points) to 2.7 min (140 atoms, 12 k-points) on 16 vCPUs (AMD EPYC), summing to 85 min.", "PBEsol+U single point, 3 runs (28 atoms, spin-polarised): from 13 s (32 k-points) to 34 s (120 k-points) on 16 vCPUs (AMD EPYC), summing to 70 s.", "PBEsol+U search for the lowest filling of the orbitals (28 atoms, 8 k-points, spin-polarised, light settings): 36 s on 4 vCPUs (AMD EPYC).", "PBEsol+U relaxation (28 atoms, 32 k-points, spin-polarised, 6 steps): 45 s on 16 vCPUs (AMD EPYC).", "PBEsol+U single point with band energies, 3 runs (28 atoms, 120 k-points, spin-polarised): from 42 s (bands at 45 k-points) to 1.8 min (bands at 126 k-points) on 16 vCPUs (AMD EPYC), summing to 3.4 min.", "PBEsol+U DFPT permittivity and Born charges with their ground state (28 atoms, 48 k-points, further k-points of its own for the field's response, spin-polarised): 3.2 min on 16 vCPUs (AMD EPYC).", "phono3py and FourPhonon, phonon Boltzmann transport with three-phonon scattering and randomly sampled four-phonon processes, after a fit of force constants to given forces (28 atoms, 245 three-phonon q-points): 9.4 min on 16 vCPUs (AMD EPYC).", "Together these used 27 vCPU-hours."]}}